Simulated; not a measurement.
{"conductor": "Ru (hcp)", "grain_boundary": "asymmetric 64° boundary (8 -9 1 12)/(3 2 -5 -18)", "guest": "O", "series": ["One O atom in each repeat of the asymmetric 64° boundary (8 -9 1 12)/(3 2 -5 -18) of Ru (hcp)"], "method_of_the_energies": "Plane-wave PAW DFT in our DFT code, at 0 K, without vibrations or spin–orbit coupling. The periodic cell has 288 atoms, and two boundaries about 16 Å apart, which an inversion makes alike. r²SCAN relaxed its atoms (to 0.015 eV/Å, on a coarser mesh, and without the program's test for saddles) and its third vector. The energies are single points on a mesh of 16 k-points in the whole zone, in a single layer along the normal, with a Gaussian smearing of 0.15 eV extrapolated to none, and with the search for lower electronic states on. Those in PBEsol and RPBE are on r²SCAN's structures, scaled evenly to each method's own bulk volume. The plane waves fade out smoothly around 540 eV in r²SCAN, 510 eV in PBEsol and 510 eV in RPBE. The segregation energy is the cost of moving the guest to the boundary from the perfect crystal, so a negative one favours the boundary. In the perfect crystal the guest has the lowest of 3 forms that r²SCAN relaxed, in holes that a learned potential proposed or in an atom's place. That cell is fixed, and has 144 sites and 66 k-points. Any of the host's atoms that are gained or lost count at the bulk's energy. The clean boundary has the same cutoffs and k-points.", "method_of_the_resistance": "Landauer transmission at zero bias between two semi-infinite perfect crystals, from plane-wave PAW DFT in our DFT code, in r²SCAN, PBEsol and LAK (the meta-GGA of Lebeda, Aschebrock and Kümmel), all on one structure. The junction's potential comes from a slab of 420 atoms, with about 15 Å or more of each crystal, k-points that span 38 Å or more, a Gaussian smearing of 0.1 eV and no search for lower electronic states. Each crystal's potential comes from a bulk run of its own. The plane waves fade out smoothly around 540 eV in r²SCAN, 510 eV in PBEsol and 570 eV in LAK. The conductance per area, G, is averaged over the electrons' energies at 300 K, with the atoms at rest, and is summed over 42 inequivalent k-points in r²SCAN, on a fixed mesh of 10×8. With G₁ and G₂ the perfect crystals' ballistic conductances, the specific resistance is 1/G − (1/G₁ + 1/G₂)/2, a formula that takes the arriving electrons' directions to be randomised. 1 fΩ m² is 10⁻¹⁵ Ω m². The junction is one boundary of the periodic cell, cut midway to the next on each side, and not relaxed again. The program's second, refined self-consistent run was left out.", "structure_found_by": "The clean boundary is the lowest that r²SCAN relaxed after a search on learned potentials. The learned potential PET-MAD relaxed one O atom in each of 186 of the boundary's holes, which gave 159 unlike sites that lie within 4 Å of its plane and beside a disturbed atom. This series takes that potential's three lowest, and others spread evenly over its ranks. This one was number 134 from the lowest, and r²SCAN relaxed it, with no annealing. The guests repeat with the cell.", "tests": "For three lone O and C atoms at such boundaries in Ru and Cu, finer meshes at the boundary changed the segregation energy by at most 0.025 eV (2.5%). A finer sum over k-points, with 15 Å of each crystal in place of 11, changed the added resistance by at most 3% of itself. Thicker grains weren't tested with a guest. Without one, grains about 1.7 times as thick changed the resistance by 7% in MoSi2, by 4% in Cu and by under 2% in seven other conductors. On 15 ordered grain boundaries in 11 conductors, 25 Å of each crystal in the slab changed the resistance by at most 0.5%. As a second code, SIESTA with TBtrans repeated 21 of our smaller general boundaries and faults in PBEsol, on the same structures and by the same formula. Of those, 9 had guests, and all were drawn at random. Our DFT code's whole resistance differed from SIESTA's by a median 0.9%, and by at most 19%.", "lab_check": "We found no usable measurement of what a known amount of an impurity adds to a boundary's resistance. On elemental metals' clean boundaries this method missed its lab check, as in earlier studies, since real polycrystals resisted up to several times as much. These energies haven't been compared with measurements.", "geometry": {"chosen": "At random, from the boundaries with unlike planes on the two sides that fit a small periodic cell, are turned by over 15° and lie over 10° from a symmetric one. It stands for a general boundary, but isn't a draw from a real film's.", "lower grain": {"plane": "(8 -9 1 12)", "along_x": "[-2 -5 7 -3]"}, "upper grain": {"plane": "(3 2 -5 -18)", "along_x": "[-5 -2 7 -3]"}, "disorientation_deg": 64, "that_smallest_equivalent_rotation's_axis_from_the_boundary's_normal_deg": 71, "largest_strain_of_either_grain_in_the_plane_percent": 0.09, "r²SCAN_lattice_constants_A": [2.704, 2.704, 4.262]}, "guests_per_nm2": 0.8, "segregation_energy_eV": {"r²SCAN": -0.29, "PBEsol": -0.29, "RPBE": -0.28}, "resistance": {"r²SCAN": {"specific_resistance_fOhm_m2": 0.76, "conductance_per_fOhm_m2": 0.7467, "perfect_crystal's_ballistic_conductance_per_fOhm_m2": {"lower grain": 1.69, "upper grain": 1.76}, "percent_of_channels_reflected": {"lower grain": 55.9, "upper grain": 57.6}, "percent_that_must_reflect_for_want_of_a_channel_at_the_same_wavevector_of_this_cell": {"lower grain": 2.0, "upper grain": 6.0}, "change_in_the_resistance_on_every_other_k_point_percent": 0.1}, "PBEsol": {"specific_resistance_fOhm_m2": 0.759, "conductance_per_fOhm_m2": 0.7454, "perfect_crystal's_ballistic_conductance_per_fOhm_m2": {"lower grain": 1.68, "upper grain": 1.75}, "percent_of_channels_reflected": {"lower grain": 55.7, "upper grain": 57.5}, "percent_that_must_reflect_for_want_of_a_channel_at_the_same_wavevector_of_this_cell": {"lower grain": 2.0, "upper grain": 6.0}, "change_in_the_resistance_on_every_other_k_point_percent": 0.1}, "LAK": {"specific_resistance_fOhm_m2": 0.769, "conductance_per_fOhm_m2": 0.7428, "perfect_crystal's_ballistic_conductance_per_fOhm_m2": {"lower grain": 1.7, "upper grain": 1.77}, "percent_of_channels_reflected": {"lower grain": 56.2, "upper grain": 58.0}, "percent_that_must_reflect_for_want_of_a_channel_at_the_same_wavevector_of_this_cell": {"lower grain": 2.0, "upper grain": 6.0}, "change_in_the_resistance_on_every_other_k_point_percent": -0.1}}, "its_range_across_methods_as_percent_of_their_mean": 1.3, "resistivity_that_one_such_boundary_across_a_line_every_10_nm_would_add_uOhm_cm": {"r²SCAN": 7.6, "PBEsol": 7.59, "LAK": 7.69}, "the_clean_boundary": {"r²SCAN_energy_J_m2": 2.11, "specific_resistance_fOhm_m2": {"r²SCAN": 0.692, "PBEsol": 0.692, "LAK": 0.699}}, "added_resistance": {"fOhm_m2": {"r²SCAN": 0.068, "PBEsol": 0.068, "LAK": 0.07}, "as_percent_of_the_clean": {"r²SCAN": 9.9, "PBEsol": 9.8, "LAK": 10.1}, "agreement": "Every method has the resistance rise.", "fOhm_m2_on_every_other_k_point": {"r²SCAN": 0.067, "PBEsol": 0.066, "LAK": 0.07}}, "the_boundary": {"about": "In r²SCAN, against the perfect crystal with as many atoms. An atom is disturbed if its dozen or so nearest neighbours lie, as a root mean square, over 0.26 Å from their places on either side. Those counts, the distances and the holes are of the host's atoms alone. A guest's neighbours reach to 1.25 times its shortest bond to another element, allowing for the atoms' sizes.", "guests": [{"height_over_the_boundary's_plane_A": -3.2, "neighbours_A": [["Ru", 1.91], ["Ru", 1.91], ["Ru", 1.92], ["Ru", 1.93]], "Voronoi_volume_A3": 10.1, "Bader_charge_e": -0.98}], "the_guest_in_the_bulk": {"sort": "an added atom", "neighbours_A": [["Ru", 1.88], ["Ru", 1.91], ["Ru", 1.91], ["Ru", 1.91]], "Voronoi_volume_A3": 9.9, "Bader_charge_e": -0.98}, "farthest_that_a_host_atom_moved_A": 0.47, "with_the_guests": {"repeat's_area_A2": 124.5, "excess_volume_A3_per_A2": 0.33, "disturbed_atoms_per_nm2": 34.5, "thickness_of_their_layer_A": 7.4, "change_in_pairs_within_3.24_A_per_nm2": {"Ru–Ru": -16.9}, "shortest_distances_A": {"Ru–Ru": {"here": 2.34, "in_the_bulk": 2.64}}, "roomiest_hole's_distance_to_its_atoms_A": {"here": 2.17, "in_the_bulk": 1.89}}, "clean": {"repeat's_area_A2": 124.5, "excess_volume_A3_per_A2": 0.28, "disturbed_atoms_per_nm2": 32.9, "thickness_of_their_layer_A": 5.3, "change_in_pairs_within_3.24_A_per_nm2": {"Ru–Ru": -15.3}, "shortest_distances_A": {"Ru–Ru": {"here": 2.32, "in_the_bulk": 2.64}}, "roomiest_hole's_distance_to_its_atoms_A": {"here": 2.22, "in_the_bulk": 1.89}}}, "structure": {"repeat_in_the_plane_A": [[10.6408, 0.0, 0.0], [1.3638, 11.6981, 0.0]], "lower_crystal": {"fills_the_heights_below_A": 0.0, "vectors_A": [[-10.6408, 0.0, 0.0], [-1.3638, -11.6981, 0.0], [2.4041, -1.2175, 0.2169]], "atoms_A": [["Ru", 1.792, 7.584, -2.567], ["Ru", 1.282, 7.027, -0.036]]}, "atoms_between_A": [["Ru", 10.715, 4.665, 0.046], ["Ru", 2.479, 3.443, 0.243], ["Ru", 3.678, 5.803, 0.267], ["Ru", 6.101, 4.589, 0.376], ["Ru", 4.886, 2.222, 0.484], ["Ru", 8.492, 3.382, 0.617], ["Ru", 7.296, 1.013, 0.707], ["Ru", 10.865, 2.142, 0.824], ["Ru", 11.055, 11.498, 0.887], ["Ru", 2.658, 0.934, 1.077], ["Ru", 2.847, 10.283, 1.146], ["Ru", 6.406, 11.402, 1.286], ["Ru", 5.22, 9.045, 1.335], ["Ru", 8.846, 10.215, 1.482], ["Ru", 7.612, 7.929, 1.555], ["Ru", 11.246, 9.015, 1.694], ["Ru", 10.101, 6.661, 1.764], ["Ru", 3.002, 7.763, 1.91], ["Ru", 1.789, 5.426, 2.001], ["Ru", 7.906, 5.55, 2.163], ["Ru", 4.199, 4.154, 2.175], ["Ru", 5.403, 6.537, 2.205], ["Ru", 6.521, 2.798, 2.416], ["Ru", 10.211, 4.106, 2.581], ["Ru", 9.026, 1.718, 2.655], ["Ru", 1.925, 2.873, 2.746], ["Ru", 0.745, 0.52, 2.844], ["Ru", 4.387, 1.617, 3.063], ["Ru", 4.55, 11.008, 3.133], ["Ru", 6.944, 9.797, 3.314], ["Ru", 6.772, 0.423, 3.319], ["O", 7.053, 4.371, 3.402], ["Ru", 10.548, 10.877, 3.445], ["Ru", 9.343, 8.587, 3.503], ["Ru", 1.119, 7.419, 3.67], ["Ru", 2.322, 9.73, 3.783], ["Ru", 4.696, 8.515, 3.893], ["Ru", 3.461, 6.199, 3.996], ["Ru", 7.126, 7.283, 4.112], ["Ru", 9.493, 6.139, 4.266], ["Ru", 8.414, 3.584, 4.498], ["Ru", 5.626, 4.931, 4.54], ["Ru", 1.28, 4.871, 4.553], ["Ru", 3.487, 3.662, 4.56], ["Ru", 10.765, 2.539, 4.676], ["Ru", 2.46, 1.21, 4.706], ["Ru", 6.102, 2.327, 5.089], ["Ru", 8.569, 1.041, 5.166], ["Ru", 4.846, 0.106, 5.25], ["Ru", 8.662, 10.485, 5.313], ["Ru", 0.256, 0.036, 5.376], ["Ru", 11.029, 9.404, 5.61], ["Ru", 6.399, 9.219, 5.717], ["Ru", 4.012, 10.387, 5.776], ["Ru", 2.898, 8.083, 5.857], ["Ru", 5.202, 6.952, 5.94], ["Ru", 11.256, 6.93, 6.051], ["Ru", 8.937, 7.96, 6.054], ["Ru", 10.004, 4.568, 6.174], ["Ru", 7.424, 5.2, 6.49], ["Ru", 3.943, 2.525, 6.551], ["Ru", 3.145, 5.383, 6.589], ["Ru", 8.42, 2.759, 6.86], ["Ru", 1.459, 3.327, 7.037], ["Ru", 2.108, 0.77, 7.114], ["Ru", 6.771, 0.505, 7.167], ["Ru", 1.862, 10.367, 7.546], ["Ru", 7.06, 7.537, 7.575], ["Ru", 6.117, 3.095, 7.661], ["Ru", 6.444, 10.262, 7.876], ["Ru", 10.402, 1.225, 7.892], ["Ru", 0.895, 5.725, 8.034], ["Ru", 5.403, 5.59, 8.135], ["Ru", 10.696, 8.47, 8.14], ["Ru", 4.622, 8.202, 8.357], ["Ru", 4.457, 0.961, 8.375], ["Ru", 10.076, 10.95, 8.534], ["Ru", 9.821, 3.865, 8.589], ["Ru", 9.074, 6.394, 8.749], ["Ru", 3.644, 3.666, 8.757], ["Ru", 4.07, 10.697, 8.886], ["Ru", 7.956, 1.871, 9.149], ["Ru", 3.087, 6.215, 9.151], ["Ru", 8.376, 9.016, 9.236], ["Ru", 1.94, 1.688, 9.409], ["Ru", 7.348, 4.465, 9.483], ["Ru", 2.334, 8.736, 9.569], ["Ru", 7.698, 11.569, 9.714], ["Ru", 1.348, 4.133, 9.929], ["Ru", 1.608, 11.354, 9.958], ["Ru", 6.579, 7.017, 9.976], ["Ru", 5.572, 2.475, 10.169], ["Ru", 11.23, 6.819, 10.257], ["Ru", 5.922, 9.576, 10.341], ["Ru", 10.224, 2.186, 10.481], ["Ru", 4.895, 5.033, 10.616], ["Ru", 10.564, 9.371, 10.616], ["Ru", 3.849, 0.462, 10.81], ["Ru", 9.519, 4.832, 10.901], ["Ru", 4.211, 7.631, 10.993], ["Ru", 8.517, 0.213, 11.076], ["Ru", 8.836, 7.379, 11.256], ["Ru", 3.208, 3.036, 11.274], ["Ru", 3.502, 10.188, 11.408], ["Ru", 7.802, 2.832, 11.545], ["Ru", 2.495, 5.639, 11.685], ["Ru", 8.144, 9.941, 11.715], ["Ru", 1.468, 1.05, 11.911], ["Ru", 7.125, 5.388, 11.957], ["Ru", 1.795, 8.217, 12.092], ["Ru", 6.095, 0.83, 12.167], ["Ru", 0.758, 3.637, 12.364], ["Ru", 6.425, 7.981, 12.402], ["Ru", 11.76, 10.775, 12.527], ["Ru", 5.418, 3.411, 12.634], ["Ru", 10.718, 6.23, 12.757], ["Ru", 5.742, 10.538, 12.809], ["Ru", 9.692, 1.649, 12.978], ["Ru", 4.715, 6.002, 13.052], ["Ru", 10.038, 8.795, 13.174], ["Ru", 3.697, 1.416, 13.279], ["Ru", 9.011, 4.238, 13.418], ["Ru", 4.033, 8.562, 13.48], ["Ru", 9.338, 11.364, 13.607], ["Ru", 3.006, 4.009, 13.714], ["Ru", 8.321, 6.818, 13.84], ["Ru", 3.343, 11.134, 13.914], ["Ru", 7.294, 2.242, 14.064], ["Ru", 2.314, 6.591, 14.132], ["Ru", 7.631, 9.389, 14.266], ["Ru", 1.291, 2.014, 14.359], ["Ru", 6.605, 4.837, 14.503], ["Ru", 1.619, 9.16, 14.557], ["Ru", 5.582, 0.258, 14.704], ["Ru", 0.6, 4.606, 14.791], ["Ru", 5.913, 7.408, 14.924], ["Ru", 10.209, 0.027, 14.992], ["Ru", 4.888, 2.843, 15.148], ["Ru", 10.546, 7.182, 15.211], ["Ru", 5.229, 9.981, 15.361], ["Ru", 9.522, 2.614, 15.43], ["Ru", 4.199, 5.426, 15.587], ["Ru", 9.858, 9.744, 15.644], ["Ru", 3.171, 0.852, 15.794]], "upper_crystal": {"fills_the_heights_above_A": 15.828, "vectors_A": [[-10.6408, 0.0, 0.0], [-1.3638, -11.6981, 0.0], [-1.0267, -4.5604, 0.2167]], "atoms_A": [["Ru", 3.172, 0.861, 15.792], ["Ru", 1.976, -0.559, 13.914]]}}, "run_times": ["relaxations of the guest in the boundary's holes, on the learned potential PET-MAD (288 atoms): 1,490 s on 32 vCPUs (AMD EPYC).", "r²SCAN relaxation of the boundary with its guest, in our DFT code (288 atoms): 30 s on one H200.", "r²SCAN single points of the grains' perfect crystals, in our DFT code, 2 runs (2 atoms): 10 to 17 s each on one H200.", "r²SCAN relaxation of the clean boundary, in our DFT code (286 atoms): 11 s on one H200.", "relaxations of the guest in the perfect crystal's holes, on the learned potential PET-MAD (145 atoms): 95 s on 16 vCPUs (Intel Xeon).", "r²SCAN relaxation of the guest in the perfect crystal, in our DFT code, 3 runs (144 to 145 atoms): 184 to 344 s each on 16 vCPUs (AMD EPYC).", "r²SCAN single point of the perfect supercell, in our DFT code (144 atoms): 56 s on 16 vCPUs (AMD EPYC).", "r²SCAN single point of the guest in the perfect crystal, in our DFT code (145 atoms): 90 s on one H200.", "r²SCAN single point of the perfect supercell, in our DFT code (144 atoms): 72 s on one H200.", "PBEsol relaxation of the bulk, in our DFT code (2 atoms): 8 s on 16 vCPUs (AMD EPYC).", "PBEsol single point of the guest in the perfect crystal, in our DFT code (145 atoms): 56 s on one H200.", "PBEsol single point of the perfect supercell, in our DFT code (144 atoms): 40 s on one H200.", "RPBE relaxation of the bulk, in our DFT code (2 atoms): 9 s on 16 vCPUs (AMD EPYC).", "RPBE single point of the guest in the perfect crystal, in our DFT code (145 atoms): 57 s on one H200.", "RPBE single point of the perfect supercell, in our DFT code (144 atoms): 44 s on one H200.", "r²SCAN single point of the bicrystal with its guests, in our DFT code (288 atoms): 121 s on one H200.", "PBEsol single point of the bicrystal with its guests, in our DFT code (288 atoms): 58 s on one H200.", "PBEsol single points of the grains' perfect crystals, in our DFT code (2 atoms): 16 s on one H200.", "RPBE single point of the bicrystal with its guests, in our DFT code (288 atoms): 67 s on one H200.", "RPBE single points of the grains' perfect crystals, in our DFT code (2 atoms): 11 s on one H200.", "r²SCAN single point of the bicrystal, in our DFT code (286 atoms): 116 s on one H200.", "PBEsol single point of the bicrystal, in our DFT code (286 atoms): 81 s on one H200.", "RPBE single point of the bicrystal, in our DFT code (286 atoms): 64 s on one H200.", "r²SCAN transmission in our DFT code, 2 runs (419 to 420 atoms): 437 to 496 s each on one H200.", "PBEsol transmission in our DFT code, 2 runs (419 to 420 atoms): 380 to 388 s each on one H200.", "LAK transmission in our DFT code, 2 runs (419 to 420 atoms): 487 to 496 s each on one H200.", "r²SCAN relaxation of the boundary with its guests taken out again, in our DFT code (286 atoms): 25 s on one H200."]}